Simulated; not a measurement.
{"formula": "PbTe", "space_group": "P6_3/mmc", "property": "Bader charges", "method": {"name": "r²SCAN+rVV10, with Bader's analysis of the density", "program": "our DFT code", "known_error": "In our tests on over 100 crystals, our DFT code's and VASP's mean charges of an element differed by 0.01 e in the median, and by about 0.3 e at most, in perchlorates, where our DFT code's match a calculation with all the electrons."}, "notes": ["A Bader charge is not an oxidation state: in a salt it's usually smaller, and in an alloy it also counts how the atoms share the space.", "Our own script averages the atoms' charges, and gives any maximum of the density on a bond between two like atoms of a non-metal or metalloid to those atoms.", "The values leave out spin–orbit coupling.", "The remaining notes are on the crystal's structure and ground state.", "The ground state's two gaps alone don't show whether spin–orbit coupling has inverted the bands.", "Without spin–orbit coupling, the gap in r²SCAN+rVV10 of a compound of Pb, Bi or Po can be far wider than the real one, as it is in PbTe and Bi₂Te₃.", "With spin–orbit coupling a gap in r²SCAN+rVV10 is usually too narrow, unless the bands are inverted, so it needn't be nearer the real one than the gap without."], "values": {"mean_charges_e": {"Pb": 0.75, "Te": -0.75}, "mean_basin_volumes_Å3": {"Pb": 32.1, "Te": 48.2}}, "structure": {"cell": {"a": 5.467, "c": 6.524}, "sites": [["Pb", "2c", "1/3", "2/3", 0.25], ["Te", "2d", "1/3", "2/3", 0.75]], "relaxed_in": "r²SCAN+rVV10", "starting_structure": "a calculated one from the Alexandria database"}, "ground_state": {"method": "r²SCAN+rVV10", "program": "our DFT code", "energy_above_hull_meV_per_atom": 171, "magnetic_order": "none"}, "notes_on_the_results": {"notes": ["The basins leave out 5% of the cell, where the density is under 0.001 electrons per bohr³.", "The remaining notes are on the crystal's structure and ground state.", "The crystal lies 171 meV per atom above another structure of this formula, a measured one (COD 9011358) in space group Fm-3m."]}, "run_times": {"this_property": ["Our DFT code, r²SCAN+rVV10 single point with Bader charges (4 atoms, 294 k-points): 9 s on 4 vCPUs (Intel Xeon)."]}}